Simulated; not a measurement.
{"formula": "Zr5Ga2Sb2", "space_group": "Cmce", "property": "Bader charges", "method": {"name": "r²SCAN, with Bader's analysis of the density", "program": "our DFT code", "known_error": "In our tests on over 100 crystals, our DFT code's and VASP's mean charges of an element differed by 0.01 e in the median, and by about 0.3 e at most, in perchlorates, where our DFT code's match a calculation with all the electrons."}, "notes": ["Sites are numbered by element in the order of the structure's list, and are given only where an element's atoms differ by 0.05 e or more.", "A Bader charge is not an oxidation state: in a salt it's usually smaller, and in an alloy it also counts how the atoms share the space.", "Our own script averages the atoms' charges, and gives any maximum of the density on a bond between two like atoms of a non-metal or metalloid to those atoms.", "Electrons between the atoms, as in an electride, count as an atom's unless the density has a maximum there.", "The values leave out spin–orbit coupling."], "values": {"mean_charges_e": {"Zr": 1.27, "Ga": -1.57, "Sb": -1.6}, "charges_of_unlike_sites_e": {"Zr1": 1.07, "Zr2": 1.32}, "mean_basin_volumes_Å3": {"Zr": 16.7, "Ga": 23.0, "Sb": 32.6}}, "structure": {"cell": {"a": 14.273, "b": 7.424, "c": 7.357}, "sites": [["Zr", "4a", 0, 0, 0], ["Zr", "16g", 0.1271, 0.1679, 0.33], ["Ga", "8f", 0, 0.1275, 0.6263], ["Sb", "8d", 0.207, 0, 0]], "relaxed_in": "r²SCAN", "starting_structure": "a calculated one from the Alexandria database"}, "ground_state": {"method": "r²SCAN", "program": "our DFT code", "energy_above_hull_meV_per_atom": 26, "magnetic_order": "none"}, "run_times": {"this_property": ["Our DFT code, r²SCAN single point with Bader charges (18 atoms, 256 k-points): 29 s on 16 vCPUs (AMD EPYC)."]}}